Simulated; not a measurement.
{"formula": "Sc13Os3Br16", "space_group": "Pnnm", "property": "electric field gradients and quadrupole couplings", "method": {"name": "r²SCAN+rVV10", "program": "dft", "known_error": "These runs use the DFT code's usual PAW data, as the ground state did."}, "notes": ["The gradients are for atoms at rest. Vzz is the tensor's principal value of largest size. A coupling is the size of eQVzz/h, for the isotope's tabulated quadrupole moment Q (Stone, IAEA, INDC(NDS)-0833, 2021). A site's number counts its element's sites in the structure's order.", "Spin–orbit coupling is left out, which can move the gradients at and beside Os. In our tests it moved some heavy elements' by next to nothing, and Bi's in Bi₂Se₃ by over half.", "The gradients are those of the magnetic state, whose order, uneven filling of the orbitals or slight distortion can give a site a gradient or an asymmetry that the structure's symmetry forbids. Where it makes a site's atoms differ, the largest is given. An NQR line leaves out the hyperfine field of that order, which would split it.", "The remaining notes are on the crystal's structure and ground state.", "Without a U, r²SCAN+rVV10 can turn an insulating oxide or halide with moments into a metal.", "r²SCAN+rVV10 can give a metal moments that are too large, or that the real one lacks, and can choose the wrong order."], "caution": "Some of these results are doubtful; see the notes after them.", "structure": {"cell": {"a": 10.551, "b": 18.755, "c": 8.947}, "sites": [["Sc", "2a", 0, 0, 0], ["Sc", "4g", 0.0536, 0.3813, 0], ["Sc", "4g", 0.2085, 0.5302, 0], ["Sc", "8h", 0.1071, 0.6046, 0.3209], ["Sc", "8h", 0.1811, 0.4389, 0.3185], ["Os", "2d", 0, 0.5, 0.5], ["Os", "4f", 0, 0.5, 0.1618], ["Br", "4g", 0.1305, 0.877, 0], ["Br", "4g", 0.1908, 0.6751, 0], ["Br", "4g", 0.2826, 0.2003, 0], ["Br", "4g", 0.3183, 0.3986, 0], ["Br", "8h", 0.0898, 0.3024, 0.2657], ["Br", "8h", 0.1397, 0.0532, 0.2322]], "relaxed_in": "r²SCAN+rVV10", "starting_structure": "a calculated one from the Materials Project"}, "values": {"sites": {"Sc1": {"Vzz_1e21_V_per_m2": -2.64, "asymmetry": 0.12, "isotope": "45Sc", "quadrupole_coupling_size_MHz": 14.0, "highest_NQR_line_MHz": 3.0}, "Sc2": {"Vzz_1e21_V_per_m2": 2.99, "asymmetry": 0.52, "isotope": "45Sc", "quadrupole_coupling_size_MHz": 15.9, "highest_NQR_line_MHz": 3.31}, "Sc3": {"Vzz_1e21_V_per_m2": -0.91, "asymmetry": 0.53, "isotope": "45Sc", "quadrupole_coupling_size_MHz": 4.83, "highest_NQR_line_MHz": 1.0}, "Sc4": {"Vzz_1e21_V_per_m2": -6.05, "asymmetry": 0.32, "isotope": "45Sc", "quadrupole_coupling_size_MHz": 32.2, "highest_NQR_line_MHz": 6.82}, "Sc5": {"Vzz_1e21_V_per_m2": -3.74, "asymmetry": 0.46, "isotope": "45Sc", "quadrupole_coupling_size_MHz": 19.9, "highest_NQR_line_MHz": 4.17}, "Os1": {"Vzz_1e21_V_per_m2": 7.11, "asymmetry": 0.76, "Vzz_axis": "at 36° to its shortest bond (to Sc)", "isotope": "189Os", "quadrupole_coupling_size_MHz": 148, "highest_NQR_line_MHz": 80.7}, "Os2": {"Vzz_1e21_V_per_m2": 11.4, "asymmetry": 0.31, "Vzz_axis": "at 39° to its shortest bond (to Sc)", "isotope": "189Os", "quadrupole_coupling_size_MHz": 236, "highest_NQR_line_MHz": 120}, "Br1": {"Vzz_1e21_V_per_m2": -3.5, "asymmetry": 0.12, "isotope": "79Br", "quadrupole_coupling_size_MHz": 26.1, "highest_NQR_line_MHz": 13.1}, "Br2": {"Vzz_1e21_V_per_m2": -3.98, "asymmetry": 0.87, "isotope": "79Br", "quadrupole_coupling_size_MHz": 29.7, "highest_NQR_line_MHz": 16.6}, "Br3": {"Vzz_1e21_V_per_m2": -9.82, "asymmetry": 0.55, "isotope": "79Br", "quadrupole_coupling_size_MHz": 73.3, "highest_NQR_line_MHz": 38.5}, "Br4": {"Vzz_1e21_V_per_m2": -5.59, "asymmetry": 0.67, "isotope": "79Br", "quadrupole_coupling_size_MHz": 41.7, "highest_NQR_line_MHz": 22.4}, "Br5": {"Vzz_1e21_V_per_m2": 5.71, "asymmetry": 0.33, "isotope": "79Br", "quadrupole_coupling_size_MHz": 42.6, "highest_NQR_line_MHz": 21.7}, "Br6": {"Vzz_1e21_V_per_m2": 10.4, "asymmetry": 0.84, "isotope": "79Br", "quadrupole_coupling_size_MHz": 77.9, "highest_NQR_line_MHz": 43.3}}}, "ground_state": {"method": "r²SCAN+rVV10", "program": "dft", "energy_above_hull_meV_per_atom": 34, "magnetic_order": "ferrimagnetic", "kind_of_order_is_decided_in_this_method": false}, "notes_on_the_results": {"notes": ["By Löwdin's projections in the DFT code, Os1's d orbitals hold 7.09 electrons, and dxy + dx²−y² − (dxz + dyz)/2 − dz² is −0.04, with z along the axis of Vzz; Os2's d orbitals hold 7.11 electrons, and dxy + dx²−y² − (dxz + dyz)/2 − dz² is −0.04, with z along the axis of Vzz. These counts move charge from anions to cations, so they compare only between sites with like neighbours, and to about 0.03 electron. A positive imbalance makes Vzz more positive, but uneven p orbitals, which aren't counted, often outweigh it.", "At Sc1, Sc2, Sc3, Sc4, Sc5, Br1, Br2, Br3, Br4, Br5 and Br6, a coarser mesh of k-points may change the gradient by up to a quarter, or by 0.04 × 10²¹ V/m² where it is small.", "We haven't compared a gradient at Os1 and Os2 with measurement, so the known error doesn't cover it.", "Where the asymmetry is near 1, Vzz's sign and axis say little.", "The remaining notes are on the crystal's structure and ground state.", "The magnetic order is undecided, since the lowest states are too close to rank with confidence."]}, "run_times": {"this_property": ["r²SCAN+rVV10 single point with electric field gradients (64 atoms, 72 k-points, spin-polarised): 13 min on 16 vCPUs (Intel Xeon).", "r²SCAN+rVV10 single point with electric field gradients on a coarser k-mesh as a check (64 atoms, 36 k-points, spin-polarised): 3.1 min on 16 vCPUs (Intel Xeon).", "r²SCAN+rVV10 single point (64 atoms, 60 k-points, spin-polarised): 22 min on 16 vCPUs (Intel Xeon).", "Together these used 10 vCPU-hours."]}}